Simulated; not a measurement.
{"formula": "C20H24N2O6", "space_group": "P-1", "property": "Bader charges", "method": {"name": "r²SCAN+rVV10, with Bader's analysis of the density", "program": "our DFT code", "known_error": "In our tests on over 100 crystals, our DFT code's and VASP's mean charges of an element differed by 0.01 e in the median, and by about 0.3 e at most, in perchlorates, where our DFT code's match a calculation with all the electrons."}, "notes": ["Sites are numbered by element in the order of the structure's list, and are given only where an element's atoms differ by 0.05 e or more.", "A Bader charge is not an oxidation state: in a salt it's usually smaller, and in an alloy it also counts how the atoms share the space.", "Our own script averages the atoms' charges, and gives any maximum of the density on a bond between two like atoms of a non-metal or metalloid to those atoms.", "The remaining notes are on the crystal's structure and ground state.", "In a crystal of molecules, the gap in r²SCAN+rVV10 was typically 35 to 45% narrower than by G₀W₀ in our tests."], "structure": {"cell": {"a": 7.204, "b": 7.221, "c": 9.432, "alpha": 71.81, "beta": 78.88, "gamma": 80.14}, "sites": [["C", "2i", 0.0345, 0.2304, 0.1017], ["C", "2i", 0.0193, 0.7354, 0.6049], ["C", "2i", 0.0984, 0.2146, 0.6232], ["C", "2i", 0.1549, 0.178, 0.3368], ["C", "2i", 0.1389, 0.6865, 0.8387], ["C", "2i", 0.1798, 0.1612, 0.1912], ["C", "2i", 0.1726, 0.6665, 0.69], ["C", "2i", 0.2706, 0.6548, 0.0596], ["C", "2i", 0.3585, 0.5839, 0.6356], ["C", "2i", 0.4843, 0.9759, 0.22], ["H", "2i", 0.0611, 0.2169, -0.0115], ["H", "2i", 0.0413, 0.244, 0.7305], ["H", "2i", 0.1387, 0.0569, 0.6422], ["H", "2i", 0.1658, 0.5683, 0.1416], ["H", "2i", 0.2199, 0.2963, 0.569], ["H", "2i", 0.2325, 0.8108, 0.0507], ["H", "2i", 0.268, 0.1232, 0.4045], ["H", "2i", 0.4108, 0.6067, 0.0938], ["H", "2i", 0.4245, 0.8598, 0.3149], ["H", "2i", 0.4042, 0.0877, 0.8527], ["H", "2i", 0.4672, 0.554, 0.7086], ["H", "2i", 0.4577, 0.9224, 0.7399], ["O", "2i", 0.0529, 0.7169, 0.465], ["O", "2i", 0.2882, 0.6214, 0.9161], ["O", "2i", 0.3429, 0.0785, 0.1262], ["N", "2i", 0.4057, 0.5402, 0.509]], "relaxed_in": "r²SCAN+rVV10", "starting_structure": "a measured one from the Crystallography Open Database"}, "values": {"mean_charges_e": {"C": 0.36, "H": 0.06, "O": -1.16, "N": -0.82}, "charges_of_unlike_sites_e": {"C1": 0.0, "C2": 0.58, "C3": 0.43, "C4": -0.01, "C5": 0.53, "C6": 0.54, "C7": 0.0, "C8": 0.44, "C9": 0.64, "C10": 0.42, "H1": 0.06, "H2": 0.03, "H3": 0.04, "H4": 0.05, "H5": 0.08, "H6": 0.05, "H7": 0.07, "H8": 0.07, "H9": 0.08, "H10": 0.06, "H11": 0.08, "H12": 0.04}, "mean_basin_volumes_Å3": {"C": 9.3, "H": 6.3, "O": 13.7, "N": 14.1}}, "ground_state": {"method": "r²SCAN+rVV10", "program": "our DFT code", "energy_above_hull_meV_per_atom": 270, "magnetic_order": "none"}, "notes_on_the_results": {"notes": ["The remaining notes are on the crystal's structure and ground state.", "Its volume ends 5% smaller than in the measured structure from which it began. The calculation leaves out thermal and zero-point expansion."]}, "run_times": {"this_property": ["Our DFT code, r²SCAN+rVV10 single point with Bader charges (52 atoms, 96 k-points): 28 s on 16 vCPUs (AMD EPYC)."]}}